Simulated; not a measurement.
{"formula": "BiMg2O2(PO4)", "space_group": "Cmcm", "property": "Seebeck coefficient against doping and temperature", "of": {"carriers": "holes"}, "method": {"name": "Boltzmann equation at a constant relaxation time, on r²SCAN's bands with spin–orbit coupling", "program": "The DFT code and BoltzTraP2 26.3.1"}, "notes": ["BoltzTraP2 interpolated the bands from 130 k-points that symmetry leaves distinct, and misses further points near the edges by about 2 meV.", "Each mass is that of one parabolic band with as many holes and the same conductivity or Seebeck coefficient.", "The values without an axis are for grains of all orientations side by side.", "While one sign of carrier conducts, the coefficient depends on how the relaxation time changes with energy, and not on its length. The second set of values has scattering in proportion to the density of states, which in doped crystals missed measurements by more, nearly always falling short, and sometimes had the wrong sign.", "Doping only moves the Fermi level in the static crystal's bands, which is crude at 10²¹ per cm³. Phonon drag and polarons are left out, and whether the crystal can be so doped or so heated isn't calculated.", "The remaining notes are on the crystal's structure and ground state.", "With spin–orbit coupling a gap in r²SCAN is usually too narrow, so it needn't be nearer the real one than the gap without."], "caution": "Some of these results are doubtful; see the notes after them.", "structure": {"cell": {"a": 7.802, "b": 11.939, "c": 5.285}, "sites": [["Bi", "4c", 0, 0.0969, 0.25], ["Mg", "8g", 0.1954, 0.4037, 0.25], ["P", "4c", 0, 0.698, 0.25], ["O", "8e", 0.1712, 0, 0], ["O", "8f", 0, 0.3764, 0.5079], ["O", "8g", 0.1622, 0.7691, 0.25]], "relaxed_in": "r²SCAN", "starting_structure": "a calculated one from the Materials Project"}, "values": {"net_doping_per_cm3": [1e+18, 1e+19, 1e+20, 1e+21], "seebeck_coefficient_microvolt_per_K": {"300 K": [733, 535, 338, 153], "600 K": [803, 604, 406, 210], "900 K": [838, 639, 441, 243]}, "seebeck_coefficient_with_scattering_by_density_of_states_microvolt_per_K": {"300 K": [690, 492, 298, 126], "600 K": [768, 570, 372, 177], "900 K": [803, 604, 406, 208]}, "seebeck_coefficient_by_axis_microvolt_per_K": {"a": {"300 K": [710, 511, 313, 120], "600 K": [765, 566, 368, 170], "900 K": [799, 600, 402, 204]}, "b": {"300 K": [642, 443, 246, 72], "600 K": [774, 577, 381, 214], "900 K": [868, 670, 473, 288]}, "c": {"300 K": [810, 612, 414, 211], "600 K": [847, 649, 450, 245], "900 K": [866, 668, 469, 268]}}, "conductivity_over_relaxation_time_1e18_per_ohm_m_s": {"300 K": [0.0098, 0.098, 0.97, 9.5], "600 K": [0.0088, 0.088, 0.87, 8.4], "900 K": [0.0073, 0.073, 0.73, 7.0]}, "conductivity_over_relaxation_time_by_axis_1e18_per_ohm_m_s": {"a": {"300 K": [0.019, 0.19, 1.9, 17], "600 K": [0.013, 0.13, 1.3, 12], "900 K": [0.0093, 0.093, 0.92, 8.3]}, "b": {"300 K": [0.002, 0.02, 0.18, 0.93], "600 K": [0.001, 0.01, 0.099, 0.83], "900 K": [0.00086, 0.0086, 0.086, 0.82]}, "c": {"300 K": [0.0081, 0.082, 0.84, 11], "600 K": [0.012, 0.12, 1.2, 13], "900 K": [0.012, 0.12, 1.2, 12]}}, "fermi_level_below_the_valence_band_top_eV": {"300 K": [-0.16, -0.1, -0.04, 0.04], "600 K": [-0.37, -0.25, -0.13, 0.0], "900 K": [-0.6, -0.42, -0.24, -0.05]}, "conductivity_mass_in_electron_masses": {"300 K": [2.9, 2.9, 2.9, 3.0], "600 K": [3.2, 3.2, 3.2, 3.3], "900 K": [3.9, 3.9, 3.9, 4.0]}, "seebeck_mass_in_electron_masses": {"300 K": [6.4, 6.4, 6.4, 6.3], "600 K": [5.5, 5.5, 5.5, 5.2], "900 K": [4.8, 4.8, 4.8, 4.6]}, "highest_power_factor_over_relaxation_time_1e10_W_per_m_K2_s": {"300 K": 22, "600 K": 37, "900 K": 41}, "doping_at_that_power_factor_per_cm3": {"300 K": 1e+21, "600 K": 1e+21, "900 K": 1e+21}, "seebeck_coefficient_at_that_power_factor_microvolt_per_K": {"300 K": 153, "600 K": 210, "900 K": 243}, "gap_of_these_bands_eV": 3.84}, "ground_state": {"method": "r²SCAN", "program": "dft", "energy_above_hull_meV_per_atom": 0, "magnetic_order": "none"}, "notes_on_the_results": {"notes": ["The bands have a gap of 3.84 eV, against a gap of 4.30 eV without spin–orbit coupling.", "Within 0.3 eV of their top, the valence bands have maxima at a point near k = (0.47, 0, 0.06) (2 valleys), at a point near k = (0.58, 0.02, 0) (2 valleys, 0.07 eV lower), at a point near k = (0.3, 0, 0) (2 valleys, 0.14 eV lower) and at the zone-boundary point k = (0.5, 0.5, 0) (2 valleys, 0.27 eV lower). Here k is in the reciprocal axes of the conventional cell. Valleys with a barrier of under 15 meV between them count as one.", "The highest power factor is sought among the dopings of 10¹⁷ to 10²¹ per cm³ that give the coefficient the carriers' own sign, and leave the Fermi level within 0.5 eV of the gap. At 300, 600 and 900 K it is still rising at one of those limits.", "The remaining notes are on the crystal's structure and ground state.", "Without spin–orbit coupling, a wide gap in r²SCAN of an oxide of Bi is typically within about 10% of the measured edge of absorption."], "on_the_method": {"known_error": "In our only tests with gaps over 1 eV in r²SCAN, on three oxides and TiCoSb, whose gaps reach 2.2 eV, it fell short of all 14 measured coefficients, typically by a third."}}, "run_times": {"this_property": ["r²SCAN+SOC single point with band energies, 2 runs (20 atoms, 48 k-points): 23 s (bands at 42 k-points) and 45 s (bands at 120 k-points) on 16 vCPUs (AMD EPYC).", "BoltzTraP2, band interpolation and Boltzmann transport (20 atoms, 13 bands, 130 irreducible k-points): 4 s on 4 vCPUs (AMD EPYC).", "BoltzTraP2, band interpolation and search for valleys (20 atoms, 13 bands, 130 irreducible k-points): 3 s on 4 vCPUs (AMD EPYC).", "Together these used 19 vCPU-minutes."]}}